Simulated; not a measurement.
{"formula": "Zn2SiO4", "space_group": "Pbca", "property": "surface energy and band edges", "of": {"face": "(0 1 0)", "termination": "O, with Zn at 0.55 Å beneath it as cut"}, "method": {"name": "r²SCAN on a slab, with HSE06 for the band edges that are marked so", "program": "dft", "known_error": "In our tests on ten faces, ionisation energies were on average 0.4 eV off in HSE06 and 0.8 in r²SCAN, and up to 1.1 and 1.7 too low (MgO), and seven faces' affinities 0.3 and 0.4 eV off on average, and up to 0.9 and 1.2; the surface energy is untested."}, "notes": ["The band edges are the crystal's own, and leave out the face's states in the gap.", "The cut breaks 13.5 Zn–O (1.95 to 2.03 Å) bonds per nm², for the two new faces together.", "The slab is bare and stoichiometric. A learned potential (PET-OMat) chose its cut and starting positions, from which r²SCAN relaxed it, with its middle held. A reconstruction may have been missed.", "The remaining notes are on the crystal's structure and ground state.", "The measured crystal that matches it was made under high pressure, and may be only metastable at normal pressure.", "A real form can lie above another if it is made at high pressure or temperature. DFT can also misrank two forms, as r²SCAN puts rutile above anatase, and hcp Co above bcc.", "The gap in r²SCAN is typically 20 to 30% too narrow, by our tests."], "caution": "Some of these results are doubtful; see the notes after them.", "values": {"surface_energy_J_per_m2": 1.14, "ionisation_energy_eV": 8.02, "electron_affinity_eV": 4.67, "ionisation_energy_hse06_eV": 8.91, "electron_affinity_hse06_eV": 4.26, "gap_at_face_eV": 1.94, "filled_surface_states_above_valence_top_eV": 1.41, "tensile_surface_stress_averaged_over_directions_N_per_m": 1.4, "outer_atoms_move_out_from_slab_middle_A": {"O": 0.02}}, "structure": {"cell": {"a": 6.108, "b": 10.905, "c": 9.678}, "sites": [["Zn", "8c", 0.0563, 0.1594, 0.185], ["Zn", "8c", 0.1539, 0.5634, 0.9193], ["Si", "8c", 0.1371, 0.6246, 0.6196], ["O", "8c", 0.0758, 0.1359, 0.9814], ["O", "8c", 0.0971, 0.5132, 0.7301], ["O", "8c", 0.1495, 0.0987, 0.5231], ["O", "8c", 0.1686, 0.7511, 0.2148]], "relaxed_in": "r²SCAN", "starting_structure": "a measured one from the Crystallography Open Database", "slab": {"atoms": 112, "thickness_A": 21.8, "surface_cell": {"a": 6.11, "b": 9.68, "gamma": 90.0}}}, "ground_state": {"method": "r²SCAN", "program": "dft", "energy_above_hull_meV_per_atom": 45, "magnetic_order": "none"}, "notes_on_the_results": {"notes": ["The surface stress isn't converged with thickness: a thinner slab gives 1.1 N/m.", "The remaining notes are on the crystal's structure and ground state.", "The crystal lies 45 meV per atom above another structure of this formula, a measured one (COD 9007627) in space group R-3."]}, "run_times": {"this_property": ["The learned potential PET-OMat, first guess at the structure, which DFT may not use (56 atoms): 13 s on 4 vCPUs (Intel Xeon).", "The learned potential PET-OMat, screening and relaxations of candidate slabs, 4 runs: from 4.3 min (at most 128 atoms, 1 face) to 18 min (at most 200 atoms, 6 faces) on 16 vCPUs (AMD EPYC), summing to 40 min.", "r²SCAN relaxation in a fixed cell, 6 runs (6 k-points, cell with vacuum): from 21 s (56 atoms, 5 steps) to 2.5 min (168 atoms, 7 steps) on 16 vCPUs (AMD EPYC), summing to 6.5 min.", "r²SCAN single point, 11 runs: from 12 s (56 atoms, 24 k-points) to 2.0 min (168 atoms, 8 k-points, cell with vacuum) on 16 vCPUs, summing to 6.5 min.", "r²SCAN single point (56 atoms, 4 k-points, cell with vacuum): 30 s on 4 vCPUs (AMD EPYC).", "r²SCAN single point with band energies, 4 runs: from 10 s (56 atoms, 18 k-points, bands at 1 k-point) to 4.0 min (168 atoms, 8 k-points, bands at 14 k-points, cell with vacuum) on 16 vCPUs (AMD EPYC), summing to 7.7 min.", "r²SCAN single point with band energies (56 atoms, 12 k-points, bands at 1 k-point): 21 s on 4 vCPUs (AMD EPYC).", "HSE06 single point with band energies (56 atoms, 12 k-points, bands at 1 k-point): 38 s on 32 vCPUs (AMD EPYC).", "HSE06 single point, 3 runs (cell with vacuum): from 64 s (56 atoms, 4 k-points) to 2.5 min (112 atoms, 4 k-points) on 16 vCPUs (AMD EPYC), summing to 5.0 min.", "Together these used 18 vCPU-hours.", "These runs were for 3 cuts of its faces together."]}}